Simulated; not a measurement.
{"formula": "PuAlSiH", "space_group": "P-6m2", "property": "optical response and colour of a metal", "method": {"name": "r²SCAN", "program": "dft", "known_error": "In our tests on 21 metals, its reflectance near 633 nm missed the measured one by 4 percentage points in the median, but by 19 to 28 in copper, TiN and AuAl₂, and in an earlier test by 38 in VN."}, "notes": ["The spectrum is that of independent particles, without local fields or spin–orbit coupling. The free electrons' damping isn't calculated, but taken as 0.1 eV. The transitions between bands are smeared by 0.1 eV, and their lifetimes, which would smooth peaks and dips, are left out.", "A reflectance is a flat surface's at normal incidence, and the colour is that of its mirror reflection in daylight. They and ε are means over polarisations. The film is free-standing and has that mean ε, and the sunlight is AM1.5G. The sphere is far smaller than the wavelength, and a value for a range is a mean over photon energy. The dip is the lowest clear local minimum from 390 to 750 nm, and its place is only rough.", "The remaining notes are on the crystal's structure and ground state.", "A partly filled 5f shell has several states in r²SCAN, and a calculation can end in one that is up to 0.1 eV per atom above the lowest, with another gap and another ranking of the magnetic orders. In our tests, r²SCAN's volumes for metals with moments on plutonium ran from 6% too small to 10% too large.", "The ground state's moments on plutonium are the spins alone, without the orbital moments that spin–orbit coupling brings. The real moments on plutonium, and their order, may be quite different, and in many such metals they vanish.", "DFT can miss strong correlation in the 5f bands of plutonium, so the real states at the Fermi level may be quite different.", "r²SCAN can give a metal moments that are too large, or that the real one lacks, and can choose the wrong order."], "caution": "Some of these results are doubtful; see the notes after them.", "values": {"unscreened_plasma_energy_of_free_electrons_eV": null, "polarisation_of_plasmon_and_onset": "none, as they are those of the mean ε", "lowest_plasmon_eV": null, "interband_onset_eV": null, "reflectance_percent": {"450 nm": 48, "550 nm": 46, "633 nm": 43, "650 nm": 44}, "permittivity_at_633_nm": {"ε1": 11, "ε2": 15}, "dip_in_reflectance": {"wavelength_nm": 630, "reflectance_percent": 43}, "interband_ε2": {"0.5 eV": 29, "0.75 eV": 24, "1 eV": 27, "1.25 eV": 23, "1.5 eV": 19, "2 eV": 15, "3 eV": 17, "5 eV": 12}, "colour_CIELAB": {"L*": 73, "a*": -2, "b*": -2, "C*": 3}, "sunlight_absorbed_by_an_opaque_piece_percent": 52, "daylight_through_a_10_nm_film_percent": 25, "width_of_hyperbolic_range_eV": null, "absorption_of_a_small_sphere_in_water_um2_per_um3": {"400 to 700 nm": 10, "700 to 1350 nm": 4.4}, "mean_interband_ε2_from_800_to_2500_nm": 24}, "structure": {"cell": {"a": 4.173, "c": 4.154}, "sites": [["Pu", "1a", 0, 0, 0], ["Al", "1d", "1/3", "2/3", 0.5], ["Si", "1f", "2/3", "1/3", 0.5], ["H", "1c", "1/3", "2/3", 0]], "relaxed_in": "r²SCAN", "starting_structure": "a calculated one, made by putting other elements into a structure from the Materials Project or the Crystallography Open Database and relaxing it with the learned potential PET-OMat"}, "ground_state": {"method": "r²SCAN", "program": "dft", "energy_above_hull_meV_per_atom": 1, "magnetic_order": "antiferromagnetic"}, "notes_on_the_results": {"notes": ["In this method it is a semimetal, whose few free carriers depend on how the Fermi level is smeared. Their plasma energy comes out about 0.5 eV (0.6 across c and 0.4 along c), which is too rough to count as a value, and the plasmon gets none either.", "Up to 8 eV, the mean ε₂ of the transitions between bands has local peaks of 30 at 0.5 eV and 19 at 2.5 eV. It is already over 1 at 0.3 eV, the lowest energy that is looked at, so no onset is given.", "At 633 nm, depending on the polarisation, the reflectance runs from 40 to 46%, a contrast of 5 points by the unrounded values.", "The absorption of a small sphere of it in water has no strong, clear peak between 0.5 and 5 eV, but rises to 45 μm² per μm³ by 5 eV. The sphere's plasmon needs ε₁ near −3.5 and a small ε₂.", "From 3.94 eV to 4.09 eV, ε₁ is negative for one polarisation and positive for another, and that is the widest of several such stretches. But to count as hyperbolic it has to be larger in size than ε₂ in both, and no such range is 0.05 eV wide. Within that stretch it comes nearest at 4.03 eV, where ε is 0.86 + 17i across c and −1.1 + 16i along c.", "These are the figures of the magnetic order that is given, and can change much with that order. The plasma energy and colour can be far off if the moments are false. Correlation, which makes the electrons of a narrow f band heavier, is left out, so the real plasma energies are probably lower. Its magnetic order, with its orbitals, has less symmetry than the structure, and so adds to any difference between polarisations. Domains, or warmth, would average that part out. r²SCAN misplaces the f levels of Pu, so the transitions from or to them are unreliable.", "The order of its spins splits polarisations that the structure makes alike, so its contrast between polarisations and any hyperbolic range may owe something to that order, and aren't given as values.", "The remaining notes are on the crystal's structure and ground state.", "In its magnetic order, a distortion shifts atoms by up to 0.01 Å, which is averaged out in the structure that is given.", "The ground state's bands, in r²SCAN, touch or overlap only slightly, and that functional can close a real gap.", "Spin–orbit coupling takes the ground state's density of states at the Fermi level from 0.07 to 0.15 per eV per atom."]}, "run_times": {"this_property": ["r²SCAN single point with independent-particle optics (8 atoms, 2,176 k-points, 63 empty bands, k·p interpolation between the k-points, spin-polarised): 28 min on 16 vCPUs (Intel Xeon)."]}}